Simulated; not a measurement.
{"film": "amorphous Ga–Zn oxide (Ga:Zn = 1:1)", "defect": "one added H", "series": "Added H atoms in amorphous Ga–Zn oxide (Ga:Zn = 1:1), from site to site", "method": "Plane-wave PAW DFT in our DFT code, at the one k-point (¼, ¼, ¼) and at the film's own fixed lattice. r²SCAN found the structures, with the middle of a smooth cutoff at 330 eV in the searches and then at 540 eV. HSE06, DD-PBE0 and HISS are single points at those structures, at 510 eV. DD-PBE0 has 1/ε∞ = 0.306 of exact exchange, by the film's calculated ε∞, and HISS is a double range-separated hybrid. An even number of electrons was relaxed without spin, and then tested for a lower magnetic state in r²SCAN, but in the hybrids only at saddles with a narrow gap. \"HSE06, relaxed\" is no single point, but has each structure converged again in HSE06. At each charge DFT relaxed starting structures about the site, and for a full shell that stayed there a learned potential proposed more. The lowest form at the site was taken, which needn't be the lowest in the cell. Where hops were searched, it then settled, step by step, into any lower minimum that it reaches with its electrons kept, either over less than 0.2 eV or, if that minimum is no hop away, by a way no higher than its lowest hop. Values are for the settled form unless they say otherwise. H was searched throughout one sphere, of radius 3.5 Å about an O, so its forms lie at different places. At +1 it's a hydroxyl. At −1 it was searched as H⁻ on metal, and separately as a hydroxyl beside two electrons that metals trap within 4.2 Å of the H, and a level takes the lower of those in each method unless it says otherwise. That second search mostly began by drawing two metals together as the O between them made way. It had no learned potential, hops or settling, so how fast its form arises is unknown, and charge 0 wasn't started from it. A formation energy has the Fermi level at the conduction edge, counts O from ½O₂ and H from ½H₂ at rest, and has Kumagai and Oba's correction for a charge's images. A level (q/q′) is the Fermi level at which those charges tie. Levels are counted from the same method's conduction edge in the perfect cell, with its atoms at rest, so a negative one is in the gap and a positive one in the band. That edge is at Γ, from a 2×2×2 mesh. Electrons that spread over more than a quarter of the atoms are the band's, and give no value. Atoms' shares and charges, lengths and harmonic wavenumbers are r²SCAN's. A free energy adds the ideal gas and three modes for each atom that comes or goes, and no other change in the film's vibrations or edges. To see whether the glass itself had relaxed, each full shell's form was undone, with any missing O put back in the best of up to 25 holes. A form one hop away wasn't, and may include such a gain. It's the end of one of the lowest few hops, and others may end lower. In, Ga and Zn count as bonded to O within 2.65, 2.35 and 2.5 Å, and to H within 2.45, 2.2 and 2.25. A bond to O is broken or made if it passes that by 0.15 Å on both sides. Coordinates are in Å from the O, the vacant site, the H or the middle of two H.", "film's_making": "The film is modelled by 8 cubic, periodic and stoichiometric cells of 162 atoms, with no surface and no hydrogen of their own. A learned potential cooled each from a melt, at 10 K/ps from 1,900 to 700 K, at no pressure. r²SCAN relaxed the cells to zero pressure, though a cube keeps a shear stress of about 1 GPa, and aged them: it put a vacancy (neutral, and +2) or a proton at each O, or a hydride beside each metal atom, relaxed, undid that and relaxed again, and kept any form that was over 0.04 eV lower with no O–O or metal–metal bond. A wider search can still find lower ones. A sputtered or ALD film isn't made so, and its structure may differ.", "known_errors": "At 34 sites r²SCAN's search was repeated with twice the effort and another seed. Of their 60 forms, 49 kept their energy within 0.05 eV. Seven came out lower, by up to 0.4 eV (about 30% of r²SCAN's gap), and four higher, by up to 0.75. Forms in five compositions were relaxed again in cells eight times as large, in r²SCAN at the lower cutoff and with no new search. Some bare vacancies then gave their electrons to the band, and fell by 0.4 to 1.5 eV (30% of r²SCAN's gap or more), so the small cell can hold forms that a film wouldn't. They were all three neutral ones whose filled level lay within 0.3 eV of the conduction edge, three of 13 from there to 0.7, and seven of nine at +1 within 0.6, but none of 13 deeper forms. With electrons kept at the defect, 39 levels moved by 0.05 eV (root mean square; 4% of that gap), and 81 formation energies by 0.06, but 20 others, in which more than five atoms move over 0.5 Å, by 0.18 (15%). At the same structures, 16 r²SCAN levels differed in VASP by 0.04 eV, and 40 formation energies by 0.07 (root mean squares; 3 and 5% of the gap). From each method's conduction edge, 29 levels lay on average 0.57 eV higher in r²SCAN than in the RPA with G₀W₀'s edge, and 0.40 higher in HSE06 (19 and 14% of G₀W₀'s gap). DD-PBE0's and HISS's differed from the RPA's by 2 and 5% of it (root mean squares), though their gaps are 17% wider. Those tests were made before the hydroxyl was searched at −1. With about twice the starts its energy stayed within 0.05 eV at 17 of 24 sites, fell at six, by up to 0.3 eV (about 25% of r²SCAN's gap), and rose at one, by 0.4. A site then also starts from the whole cell's other minima, which lowered about one in eight, by a median of 0.3 eV and up to 1.2. Others may be missed by as much. In cells eight times as large, 20 forms with two electrons trapped beside one H were relaxed again too. Five of the nine whose filled level lay over r²SCAN's conduction edge or within 0.3 eV of it gave them to the band, but none of 11 deeper ones. With their electrons kept, their levels moved by 0.05 eV (root mean square; 3% of r²SCAN's gap). With the hydroxyl, 13 r²SCAN levels differed in VASP by 0.02 eV (2% of the gap), and 11 lay on average 0.57 eV over the RPA's, HSE06's 0.36 over, DD-PBE0's 0.04 under and HISS's 0.06 over (19, 12, 1 and 2% of G₀W₀'s gap). The correction for images puts its whole charge at the H, which by a model of two point charges lowers its level by about 0.02 eV.", "lab_check": "We found no measured thermodynamic level or formation energy of this defect in an amorphous film, so those and their trends with composition are unchecked. r²SCAN and HSE06 make H a shallow donor in crystalline ZnO, In₂O₃ and β-Ga₂O₃, as H or muonium is observed to be, while DD-PBE0 and HISS put its (+1/−1) level 0.3 eV under β-Ga₂O₃'s conduction edge. In dense amorphous InGaZnO₄ each method makes the lowest H⁺ stabler than the lowest H⁻ up to the conduction edge, in all eight cells, and in HSE06 no neutral atom was stable at any of 58 sites, as measured carriers and muons imply. A hydroxyl beside two trapped electrons, which was searched after that check, is stabler than the cell's lowest H⁺ at the edge in one of them in DD-PBE0 and HISS, and in none in r²SCAN or HSE06. With no bar set, H⁻'s filled level there (at the 50 or so sites where it stood out from the valence band) was on average 27% shallower in HSE06 than a measured state that grows with H but may be OH's, and 3 to 6% deeper in HISS and DD-PBE0. Five of hydrogen's harmonic wavenumbers in crystalline ZnO and In₂O₃ were 5.3% from measured ones in r²SCAN (root mean square, with the stretches' anharmonicity taken out), which just misses our bar of 5%. HSE06's gap of amorphous InGaZnO₄ is 21% under measured ones, and DD-PBE0's and HISS's are 8 to 9% over.", "cell": {"atoms": "Ga36 Zn36 O90", "side_Å": 12.61, "film's_density_g/cm³": 5.17}, "site": "cell 1, site 118, an O that was chosen at random, apart from its cell's others", "cell's_gap_eV": {"r²SCAN": 1.7, "HSE06": 2.92, "DD-PBE0": 4.19, "HISS": 3.87, "HSE06, relaxed": 2.95}, "calculated_static_permittivity_in_the_correction": 10.8, "charges": [{"charge": "+1", "starting_structures": "56, of which 13 went to another place or bonding", "hydrogen_is": "a hydroxyl", "hydrogen": [{"nearest_O_Å": 0.989, "next_O_Å": 1.73, "between_those_O_Å": 2.68, "nearest_O's_metals": "Ga at 1.90 Å (4 O), Zn at 2.14 Å (4 O), Zn at 2.33 Å (4 O)", "Bader_charge_e": 0.61}], "from_the_chosen_site_Å": 3.13, "film's_change": {"furthest_move": "O by 1.23 Å", "move_over_0.5_Å": "6 O, 4 Zn and 1 Ga", "bonds_broken": "1 Ga–O and 4 Zn–O", "bonds_made": "1 Ga–O and 4 Zn–O"}, "atoms_within_3.5_Å_xyz": "H 0.00 0.00 0.00; O 0.96 0.12 0.18; O -1.58 0.24 -0.66; Ga -2.05 0.79 1.05; Ga 1.99 -1.24 1.02; Zn 1.02 1.68 1.65; Zn 1.59 -0.87 -1.83; Zn -0.90 1.56 -1.89; O -0.82 2.07 1.47; O -1.77 -0.72 2.11; O 1.12 0.85 -2.64; O 0.72 -2.22 1.92; Zn -2.30 -1.44 -1.34; Ga -1.09 -2.40 1.60; O -1.54 -2.80 -0.12; Zn 2.22 1.92 -1.44; O 2.92 -1.45 -0.55; O 2.33 2.55 0.45", "H's_wavenumbers_cm⁻¹": [3219, 1017, 942], "formation_energy_eV": {"r²SCAN": -0.29, "HSE06": -0.14, "DD-PBE0": 0.3, "HISS": -0.03, "HSE06, relaxed": -0.13}, "of_which_the_images'_correction_in_r²SCAN_eV": 0.12}, {"charge": "0", "searched_without": "any start from the hydroxyl beside trapped electrons, which with one electron may be a form too, and the lowest", "starting_structures": "2, of which 1 gave electrons to the conduction band", "hydrogen_is": "H on metal", "hydrogen": [{"nearest_O_Å": 2.379, "its_metals": "Zn at 1.68 Å (5 O)", "Bader_charge_e": -0.14}], "from_the_chosen_site_Å": 2.65, "film's_change": {"furthest_move": "O by 0.10 Å"}, "formation_energy_eV": {"r²SCAN": 1.96, "HSE06": 2.29, "DD-PBE0": 2.35, "HISS": 2.41, "HSE06, relaxed": 2.27}}, {"charge": "−1", "searched_as": "H⁻ on metal", "starting_structures": "45, of which 6 went to another place or bonding and 2 gave electrons to the conduction band", "hydrogen_is": "H on metal", "hydrogen": [{"nearest_O_Å": 2.516, "its_metals": "Zn at 1.72 Å (4 O), Zn at 1.76 Å (4 O)", "Bader_charge_e": -0.47}], "from_the_chosen_site_Å": 2.63, "film's_change": {"furthest_move": "Zn by 0.32 Å"}, "atoms_within_3.5_Å_xyz": "H 0.00 0.00 0.00; Zn -1.48 0.52 -0.69; Zn -0.19 -1.32 1.15; Ga 2.46 -0.06 0.06; O -2.08 -1.39 0.25; O 1.84 -1.23 1.35; O 1.91 1.63 0.66; O 2.09 -0.51 -1.68; O -1.90 1.76 0.89; O -0.82 0.61 -2.56; O 0.49 -2.83 -0.90; O -1.03 -0.69 2.81; Zn 1.13 0.83 -2.77; Ga -1.67 1.04 2.59; Zn -1.57 -2.71 -1.04; Ga 1.39 3.06 -0.39", "H's_wavenumbers_cm⁻¹": [1355, 1142, 641], "highest_filled_Kohn–Sham_level_with_over_8%_on_H,_where_near_or_over_the_valence_edge_eV": {"r²SCAN": -0.92, "HSE06": -1.93, "DD-PBE0": -3.13, "HISS": -2.68, "HSE06, relaxed": -1.98}, "formation_energy_eV": {"r²SCAN": 1.03, "HSE06": 0.85, "DD-PBE0": 0.33, "HISS": 0.54, "HSE06, relaxed": 0.83}, "of_which_the_images'_correction_in_r²SCAN_eV": 0.13, "to_add_for_a_free_energy_eV": {"for its H, against 0.05 bar of H₂": {"100 °C": 0.31}}}, {"charge": "−1", "searched_as": "a hydroxyl beside two trapped electrons", "starting_structures": "81, of which 8 gave electrons to the conduction band, 11 went to another place or bonding and 2 trapped their charge elsewhere in the film. The structure given was relaxed from a minimum of another search in this cell", "hydrogen_is": "a hydroxyl", "hydrogen": [{"nearest_O_Å": 0.995, "next_O_Å": 1.63, "between_those_O_Å": 2.6, "nearest_O's_metals": "Ga at 1.95 Å (5 O), Zn at 2.04 Å (4 O), Zn at 2.11 Å (3 O)", "Bader_charge_e": 0.62}], "trapped_electrons": {"of_the_highest_filled_level": "Zn with 3 O has 18% (and gains 0.51 e), Zn with 3 O has 17% (and gains 0.47 e), Zn with 3 O has 12% (and gains 0.27 e)", "closest_of_those_metals": "Zn–Zn at 2.35 Å, against 3.48 in the perfect film"}, "from_the_chosen_site_Å": 2.96, "film's_change": {"furthest_move": "Zn by 3.31 Å", "move_over_0.5_Å": "6 Zn, 8 O and 1 Ga", "bonds_broken": "1 Ga–O and 7 Zn–O", "bonds_made": "3 Ga–O and 4 Zn–O"}, "atoms_within_3.5_Å_xyz": "H 0.00 0.00 0.00; O 0.99 -0.14 0.00; O -1.51 0.52 -0.36; Zn -0.40 1.89 -1.32; Ga -1.87 0.93 1.40; Zn 2.04 1.62 -0.50; Zn -2.17 -1.19 -0.98; Zn 1.97 -0.94 -1.60; Ga 2.20 -0.59 1.46; O -0.55 2.18 1.68; O -1.39 -2.55 0.26; O -1.57 -0.55 2.48; Ga -0.80 -2.19 1.97; O 1.00 -1.88 2.23; O 2.54 1.51 1.40; O 1.05 -2.58 -1.99; O 3.27 -1.09 -0.09", "H's_wavenumbers_cm⁻¹": [3060, 1109, 930], "trapped_electrons'_Kohn–Sham_level_eV": {"r²SCAN": -0.91, "HSE06": -1.68, "DD-PBE0": -2.8, "HISS": -2.31, "HSE06, relaxed": -1.63}, "formation_energy_eV": {"r²SCAN": 0.47, "HSE06": 0.17, "DD-PBE0": -0.36, "HISS": -0.24, "HSE06, relaxed": 0.15}, "of_which_the_images'_correction_in_r²SCAN_eV": 0.13, "relaxed_at_+1,_in_r²SCAN_at_the_lower_cutoff": {"over_the_form_given_at_+1_eV": 1.2, "film's_furthest_atom_from_its_first_place_Å": 3.93}}], "level_(+1/−1)_from_the_conduction_edge_eV": {"r²SCAN": 0.38, "HSE06": 0.15, "DD-PBE0": -0.33, "HISS": -0.1, "HSE06, relaxed": 0.14}, "that_level_with_each_form_at_−1_eV": {"searched as H⁻ on metal": {"r²SCAN": 0.66, "HSE06": 0.49, "DD-PBE0": 0.01, "HISS": 0.28, "HSE06, relaxed": 0.48}, "searched as a hydroxyl beside two trapped electrons": {"r²SCAN": 0.38, "HSE06": 0.15, "DD-PBE0": -0.33, "HISS": -0.1, "HSE06, relaxed": 0.14}}, "stable_charge_at_the_conduction_edge,_before_any_hop": {"r²SCAN": "+1", "HSE06": "+1", "DD-PBE0": "−1", "HISS": "−1", "HSE06, relaxed": "+1"}, "those_methods_agree_on_it": false, "notes": ["At charge +1, the film doesn't go back once the defect is undone, but in r²SCAN stays 0.19 eV over where it began.", "In the second form at −1, the film doesn't go back once the defect is undone, but in r²SCAN stays 0.98 eV over where it began."], "note_on_the_runs": "A run of rough relaxations has up to four, with the time of all and the steps of the longest.", "run_times": ["rough r²SCAN relaxations of a search, in our DFT code, 56 runs (162 to 163 atoms): 52 to 1,822 s each on 4 vCPUs (AMD EPYC, Intel Xeon).", "relaxations with a learned potential, and not DFT, 2 runs (163 atoms): 5 s each on one shared H100.", "r²SCAN relaxation and single point, in our DFT code, 7 runs (162 to 163 atoms): 174 to 389 s each on 8 vCPUs (AMD EPYC, Intel Xeon).", "single points in HSE06, DD-PBE0, HISS, with the search for lower states, in our DFT code, 2 runs (163 atoms): 1,951 to 2,610 s each on 16 vCPUs (Intel Xeon).", "HSE06 relaxation and single point, in our DFT code, 2 runs (163 atoms): 493 to 1,289 s each on 16 vCPUs (AMD EPYC, Intel Xeon).", "r²SCAN force constants by finite differences, in our DFT code, 3 runs (163 atoms): 342 to 404 s each on 8 vCPUs (AMD EPYC, Intel Xeon).", "single points in HSE06, DD-PBE0, HISS, with the search for lower states, in our DFT code, 3 runs (162 to 163 atoms): 41 to 49 s each on one H100.", "HSE06 relaxation and single point, in our DFT code, 3 runs (162 to 163 atoms): 22 to 28 s each on one H100.", "the molecule H₂ in each method, in our DFT code (2 atoms): 50 s on one H200.", "single points in r²SCAN, HSE06, DD-PBE0, HISS, with the search for lower states, in our DFT code (162 atoms): 133 s on one H100.", "single points in HSE06, with the search for lower states, in our DFT code (162 atoms): 36 s on one H100."]}